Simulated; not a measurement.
{"formula": "AgInW2O8", "space_group": "P2/c", "property": "surface energy and band edges", "of": {"face": "(1 0 0)", "termination": "half a plane of Ag, with O at 1.52 Å beneath it as cut"}, "method": {"name": "r²SCAN on a slab, with HSE06 for the band edges that are marked so", "program": "dft", "known_error": "In our tests on ten faces, ionisation energies were on average 0.4 eV off in HSE06 and 0.8 in r²SCAN, and up to 1.1 and 1.7 too low (MgO), and seven faces' affinities 0.3 and 0.4 eV off on average, and up to 0.9 and 1.2; the surface energy is untested."}, "notes": ["The cut leaves half of one plane on each side, and a face that ends in a whole plane can have very different values.", "The cut breaks 20.4 Ag–O (2.38 to 2.49 Å) bonds per nm², for the two new faces together.", "The slab is bare and stoichiometric. A learned potential (PET-OMat) chose its cut and starting positions, from which r²SCAN relaxed it, with its middle held. A reconstruction may have been missed.", "The values leave out spin–orbit coupling.", "The remaining notes are on the crystal's structure and ground state.", "r²SCAN puts Cu's and Ag's filled d levels too high, so such a compound's gap is typically 0.8 to 1.5 eV too narrow, and can close."], "values": {"surface_energy_J_per_m2": 0.62, "ionisation_energy_eV": 4.76, "electron_affinity_eV": 2.36, "ionisation_energy_hse06_eV": 5.55, "electron_affinity_hse06_eV": 2.01, "gap_at_face_eV": 2.41, "tensile_surface_stress_averaged_over_directions_N_per_m": -0.8, "outer_atoms_move_out_from_slab_middle_A": {"Ag": -0.32}}, "structure": {"cell": {"a": 10.271, "b": 5.84, "c": 5.039, "beta": 90.84}, "sites": [["Ag", "2e", 0, 0.186, 0.25], ["In", "2f", 0.5, 0.1858, 0.25], ["W", "4g", 0.2597, 0.3223, 0.7549], ["O", "4g", 0.1476, 0.1319, 0.6197], ["O", "4g", 0.1714, 0.4051, 0.0622], ["O", "4g", 0.369, 0.3961, 0.4514], ["O", "4g", 0.3847, 0.1234, 0.8963]], "relaxed_in": "r²SCAN", "starting_structure": "a calculated one from the Materials Project", "slab": {"atoms": 72, "thickness_A": 30.8, "surface_cell": {"a": 5.04, "b": 5.84, "gamma": 90.0}}}, "ground_state": {"method": "r²SCAN", "program": "dft", "energy_above_hull_meV_per_atom": 0, "magnetic_order": "none"}, "run_times": {"this_property": ["The learned potential PET-OMat, first guess at the structure, which DFT may not use (24 atoms): 12 s on 4 vCPUs (AMD EPYC).", "The learned potential PET-OMat, screening and relaxations of candidate slabs, 4 runs: from 3.4 min (at most 128 atoms, 1 face) to 13 min (at most 128 atoms, 14 faces) on 16 vCPUs (AMD EPYC), summing to 28 min.", "r²SCAN relaxation in a fixed cell, 6 runs (cell with vacuum): from 23 s (48 atoms, 8 k-points, 7 steps) to 3.4 min (96 atoms, 8 k-points, 7 steps) on 16 vCPUs (Intel Xeon), summing to 7.0 min.", "r²SCAN single point, 8 runs (cell with vacuum): from 21 s (72 atoms, 8 k-points) to 60 s (96 atoms, 8 k-points) on 16 vCPUs (Intel Xeon), summing to 4.4 min.", "r²SCAN single point, 4 runs: from 24 s (24 atoms, 48 k-points) to 34 s (48 atoms, 6 k-points, cell with vacuum) on 4 vCPUs (Intel Xeon), summing to 1.9 min.", "r²SCAN single point with band energies, 3 runs (cell with vacuum): from 51 s (72 atoms, 8 k-points, bands at 22 k-points) to 2.2 min (72 atoms, 16 k-points, bands at 38 k-points) on 16 vCPUs (Intel Xeon), summing to 5.1 min.", "r²SCAN single point with band energies, 2 runs (24 atoms, bands at 1 k-point): 18 s (24 k-points) and 29 s (36 k-points) on 4 vCPUs (Intel Xeon).", "HSE06 single point with band energies (24 atoms, 36 k-points, bands at 6 k-points): 40 s on 16 vCPUs (AMD EPYC).", "HSE06 single point, 3 runs (cell with vacuum): from 93 s (48 atoms, 6 k-points) to 5.6 min (72 atoms, 6 k-points) on 16 vCPUs (Intel Xeon), summing to 9.2 min.", "Together these used 15 vCPU-hours.", "These runs were for 3 cuts of its faces together."]}}